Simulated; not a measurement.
{"formula": "MgV4O10·4H2O", "space_group": "P-1", "property": "orbital make-up of the electronic states", "method": {"name": "r²SCAN+U (U = 1 eV on V), with Löwdin's projections of the states", "program": "our DFT code", "known_error": "In our tests on eleven compounds of Cr to Ni, VASP's U, which acts on other orbitals than our DFT code's, gave the d states 1 to 9 points more of the valence edge, in one made the lowest empty state another band's, and moved the d states' centre up by up to 0.4 eV and the anion's p down by up to 0.6 in the five where those were compared, while another choice of orbitals often changes a share by 10 to 60% of itself."}, "notes": ["Our DFT code projects the states on free atoms' orbitals, made orthogonal by Löwdin's method, and our own script averages over energy, so counts and shares are approximate.", "A shell's centre is the mean energy of the middle 80% of its filled states, over all its element's atoms, and its marks are the means around their 10% and 90% points. Its count includes its share of the bonds, so a formally empty shell has one too.", "What a shell has below the lowest energy that is counted, as in the 2s bands of N, O and F, is left out, so its count can be short.", "Energies are from the valence-band top, and states are counted down to −12 eV. A shell may have gaps between its marks, so its centre is a mean and needn't be a level. Weight in a distant band can pull a mark far out, and the centre too.", "The U lowers the filled states of the shell that it acts on and raises the empty ones, so these figures depend on its size.", "The shares of the highest filled and the lowest empty state are means over any states that are degenerate with them. Those within 0.3 eV can differ, since a flatter band nearby can outweigh that state.", "The rest of the states lies in shells that aren't named, such as most elements' outer s, or in no orbital, as between the atoms. Most metals' empty p shells aren't projected on, so their neighbours' counts and shares take in part of that weight.", "The remaining notes are on the crystal's structure and ground state.", "r²SCAN+U can choose the wrong magnetic order, or give one to a crystal that really has none.", "A U can give moments to a compound with one d electron that really has none, as it does the metal SrVO₃, and VO₂, whose ions really pair."], "caution": "The crystal's structure or ground state is in some doubt; see the notes after the results.", "structure": {"cell": {"a": 6.292, "b": 6.467, "c": 7.958, "alpha": 85.46, "beta": 67.28, "gamma": 78.93}, "sites": [["Mg", "1a", 0, 0, 0], ["V", "2i", 0.226, 0.3388, 0.3994], ["V", "2i", 0.2756, 0.8202, 0.5328], ["O", "2i", 0.1146, 0.6279, 0.51], ["O", "2i", 0.1415, 0.282, 0.9177], ["O", "2i", 0.1735, 0.8914, 0.7448], ["O", "2i", 0.2497, 0.0331, 0.3949], ["O", "2i", 0.2777, 0.8701, 0.0687], ["O", "2i", 0.3423, 0.3857, 0.1847], ["O", "2i", 0.4324, 0.2899, 0.5314], ["H", "2i", 0.1889, 0.3562, 0.9948], ["H", "2i", 0.2498, 0.2948, 0.7928], ["H", "2i", 0.3059, 0.9236, 0.1674], ["H", "2i", 0.415, 0.7735, -0.0062]], "relaxed_in": "r²SCAN+U (U = 1 eV on V)", "starting_structure": "a calculated one from the Materials Project"}, "values": {"filled_shells": {"V 3d": {"electrons_per_atom": 3.0, "centre_eV": -4.2, "lower_mark_eV": -5.7, "upper_mark_eV": -0.8}, "O 2p": {"electrons_per_atom": 4.9, "centre_eV": -4.06, "lower_mark_eV": -7.1, "upper_mark_eV": -2.3}, "H 1s": {"electrons_per_atom": 0.3, "centre_eV": -8.28, "lower_mark_eV": -8.8, "upper_mark_eV": -5.3}}, "shares_within_0.3_eV_of_the_valence_band_top_percent": {"V 3d": 81, "O 2p": 18, "the rest": 2}, "shares_within_0.3_eV_of_the_conduction_band_bottom_percent": {"V 3d": 75, "O 2p": 22, "the rest": 3}, "shares_of_the_highest_filled_state_percent": {"V 3d": 76, "O 2p": 23, "the rest": 1}, "shares_of_the_lowest_empty_state_percent": {"V 3d": 74, "O 2p": 22, "H 1s": 1, "the rest": 3}, "other_spins_edge_below_the_valence_band_top_eV": 1.98, "other_spins_edge_above_the_conduction_band_bottom_eV": 0.12, "top_and_bottom_have_opposite_spins": false}, "ground_state": {"method": "r²SCAN+U", "program": "our DFT code", "energy_above_hull_meV_per_atom": 0, "magnetic_order": "ferromagnetic", "kind_of_order_is_decided_in_this_method": false}, "notes_on_the_results": {"notes": ["The remaining notes are on the crystal's structure and ground state.", "The magnetic order is undecided, since the lowest states are too close to rank with confidence.", "The gap depends on the order: in r²SCAN+U and on the same k-points, another state, with opposed spins and no net moment, has a gap that is 0.21 eV wider.", "The electrons with a U may settle in several states, and this is the lowest that a search found in this cell."]}, "run_times": {"this_property": ["Our DFT code, r²SCAN+U single point with density of states (27 atoms, 80 k-points, 720-point k-mesh for the density of states, spin-polarised): 2.4 min on 16 vCPUs (AMD EPYC)."]}}